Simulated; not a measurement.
{"material": "amorphous Cu₉₀Hf₁₀", "nominal_atomic_percent": {"Cu": 90.0, "Hf": 10.0}, "how_its_cells_were_made": "The learned potential PET-MAD-S 1.6 cooled 6 melts of about 100 atoms (starting temperature 1500 to 1900 K) at 13 to 36 K/ps, with its pressure corrected to DFT's, to 45% of their starting temperature, and then to 300 K in a few ps. VASP, in r²SCAN at one k-point, without spin, then relaxed each glass's atoms and volume at 0 K. So fast a quench leaves more disorder than a real glass has, and the composition may really crystallise or unmix.", "cell": "Number 4 of 4. One cell's values scatter about the glass's.", "atoms_in_the_cell": {"Cu": 90, "Hf": 10}, "structure": {"method": "A learned potential's quench, relaxed in r²SCAN by VASP.", "cubic_cell_side_angstrom": 10.814, "positions_angstrom": {"Cu": [[10.43, 3.7, 3.74], [1.26, 10.2, 0.75], [2.1, 7.93, 10.75], [1.46, 5.67, 0.48], [0.95, 5.73, 7.04], [5.18, 4.81, 3.77], [5.8, 2.28, 7.86], [9.9, 1.55, 8.2], [10.12, 3.65, 6.51], [8.26, 3.11, 4.6], [2.72, 9.64, 9.24], [2.96, 0.09, 2.61], [7.98, 2.09, 6.79], [8.24, 9.25, 0.26], [9.65, 9.99, 1.96], [1.43, 2.05, 0.38], [3.26, 6.58, 6.69], [7.76, 5.31, 3.9], [0.7, 10.61, 3.2], [0.67, 6.68, 9.21], [3.84, 2.67, 4.02], [3.68, 2.37, 6.43], [5.02, 0.33, 6.31], [9.19, 9.79, 4.36], [5.06, 4.16, 9.12], [9.6, 5.7, 2.35], [1.39, 7.17, 5.15], [7.96, 6.76, 0.43], [6.27, 9.22, 5.34], [0.82, 9.57, 5.26], [4.65, 8.76, 7.47], [10.47, 1.5, 1.79], [3.24, 2.21, 8.83], [3.62, 2.25, 1.63], [6.73, 5.35, 1.82], [2.94, 3.88, 10.57], [5.92, 2.73, 5.37], [2.0, 8.43, 2.75], [6.05, 7.17, 3.36], [4.96, 0.45, 3.97], [9.18, 7.49, 9.31], [2.32, 0.89, 4.94], [4.65, 0.22, 8.69], [2.69, 0.06, 7.18], [7.22, 0.71, 4.97], [1.82, 8.39, 7.39], [10.44, 7.85, 3.69], [0.3, 9.12, 9.39], [1.15, 6.02, 2.98], [9.95, 0.22, 10.51], [0.35, 3.89, 1.44], [3.14, 6.09, 9.44], [2.89, 4.34, 7.79], [5.61, 6.06, 10.48], [6.14, 10.28, 10.36], [8.66, 1.21, 3.13], [6.81, 8.12, 9.42], [8.48, 3.53, 8.65], [4.48, 8.1, 9.82], [5.31, 6.37, 8.03], [9.97, 5.72, 5.14], [7.47, 5.69, 9.05], [3.71, 9.36, 0.85], [7.38, 7.69, 7.21], [8.68, 3.47, 1.94], [1.54, 2.25, 3.08], [8.32, 7.78, 2.51], [9.61, 5.13, 10.59], [8.07, 7.5, 4.92], [3.48, 6.53, 4.14], [8.83, 9.79, 8.76], [7.62, 1.23, 9.21], [4.57, 8.94, 2.97], [5.17, 0.39, 1.51], [4.92, 4.14, 0.97], [9.57, 5.59, 7.93], [5.51, 6.9, 5.65], [5.43, 1.99, 10.44], [8.75, 10.49, 6.54], [1.23, 0.81, 9.21], [6.04, 8.17, 1.02], [7.19, 3.73, 10.75], [3.32, 0.67, 10.68], [7.68, 1.06, 0.83], [0.26, 10.46, 7.35], [4.64, 4.62, 6.17], [1.33, 2.18, 7.05], [6.69, 10.16, 7.77], [9.53, 2.58, 10.61], [2.8, 4.36, 2.45]], "Hf": [[3.85, 6.63, 1.55], [1.88, 4.22, 5.12], [7.35, 4.89, 6.51], [7.03, 9.98, 2.79], [10.03, 7.98, 6.73], [10.52, 7.71, 0.87], [6.3, 2.58, 2.66], [0.6, 3.78, 9.08], [10.43, 1.38, 5.16], [3.39, 9.1, 5.19]]}}, "density": {"method": "The volume that VASP's r²SCAN gave after the learned potential's quench.", "known_error": "Against 31 measured amorphous metals it was 3% high on average, and its root-mean-square error in a change was 9%.", "g_per_cm3": 9.85}, "resistivity": {"method": "Calculated by the Kubo–Greenwood formula, in r²SCAN without spin, by our plane-wave PAW DFT code, at 500 eV on a shifted 3×3×3 mesh. The formula's delta function is broadened to a half-width of 0.1 eV at 1/e of its height. The conductivity is averaged over the axes. The structure is VASP's relaxed one, with no thermal motion, so the temperature enters only by the Fermi function. Spin–orbit coupling, localisation beyond the cell, and a real sample's impurities, voids and surfaces are left out.", "known_error": "It narrowly missed our bar on 93 measured amorphous metals with under 40% of Mn, Fe and Co. It was about 10% low on average, and the root-mean-square error of the logarithm was 26% (32% among films), against 53% for one constant. By a split made afterwards, the 71 that are based on transition metals give 21% against 28%, with 83% of clearly different pairs in the right order, where our bar is 85%. All ten that measure over 300 µΩ cm came out at 0.4 to 0.7 of that. Only one of the 93 held nitrogen, and none was a boride or phosphide of an early transition metal.", "cautions": ["Some of these results are doubtful; see the notes after them."], "at_300_k_microohm_cm": 84.5, "at_other_broadenings_microohm_cm": {"0.05 eV": 101.0, "0.2 eV": 86.6, "0.4 eV": 99.3}, "notes_on_the_results": {"cautions": ["In this cell, Bragg reflections are stronger than in most of our glasses, and such partial order can lower the resistivity.", "In this cell, the program found no broadening at which the conductivity is level at 300 K.", "Among the 16 checked alloys that were calculated at under 100 µΩ cm, one constant did nearly as well as this method (27% against 24%), and so good a conductor can need a larger cell."]}}, "density_of_states": {"method": "Our sums over the same levels, in r²SCAN without spin, by our plane-wave PAW DFT code, each broadened by exp(−x²/s²) with s = 0.15 eV, and counting both spins.", "known_error": "It wasn't checked against measurements. A measured Sommerfeld coefficient is larger than the bare one, by the electrons' coupling to vibrations and spins.", "at_the_fermi_level_per_ev_and_atom": 0.42}, "run_times": ["r²SCAN ground state and Kubo–Greenwood sums in our DFT code (100 atoms): 300 s on 16 vCPUs (AMD EPYC)."]}